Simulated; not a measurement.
{"formula": "CaGeO3", "space_group": "Pnma", "property": "relaxed structure and ground state", "method": {"name": "optB88-vdW", "program": "VASP 6.6.1", "in_general": "The crystal is relaxed with density functional theory in VASP, a plane-wave PAW code, using optB88-vdW, a nonlocal van der Waals functional, with spin. DFT starts from a learned potential's guess (PET-MAD or PET-OMat) where that lies near the starting structure, and from the starting structure too where the guess goes far. A few collinear magnetic orders are tried wherever a moment survives, and the relaxation keeps the starting symmetry unless such an order lowers it. All this is at 0 K, for perfectly ordered crystals, without zero-point energy, spin–orbit coupling or a Hubbard U. VASP gives the energies, forces and stresses, and our own optimiser moves the atoms and the cell, with the stress corrected for the finite cutoff."}, "values": {"volume_Å3_per_atom": 10.66, "density_g_per_cm3": 5.01, "formation_energy_eV_per_atom": -2.491, "band_gap_eV": 2.16, "least_direct_gap_eV": 2.27, "magnetic_order": "none"}, "structure": {"cell": {"a": 5.351, "b": 7.512, "c": 5.303}, "sites": [["Ca", "4c", 0.0415, 0.25, 0.4912], ["Ge", "4a", 0, 0, 0], ["O", "4c", 0.4838, 0.25, 0.5759], ["O", "8d", 0.2111, 0.5395, 0.7094]], "relaxed_in": "optB88-vdW", "starting_structure": "a calculated one from the Materials Project", "before_relaxation": {"space_group": "Pnma", "cell": {"a": 5.374, "b": 7.553, "c": 5.332}, "sites": [["Ca", "4c", 0.0399, 0.25, 0.4917], ["Ge", "4a", 0, 0, 0], ["O", "4c", 0.484, 0.25, 0.5737], ["O", "8d", 0.2121, 0.5384, 0.7104]]}}, "notes_on_the_results": {"notes": ["Relaxed CaGeO₃: space group Pnma, 20 atoms in the primitive cell, 10.66 Å³ per atom, 5.01 g/cm³", "Neighbours: Ca has 10 O (8 at 2.32 to 2.63 and 2 at 3.02 Å) [2 more O at 3.22 Å]. Ge has 6 O (2 at 1.92 and 4 at 1.93 Å) [GeO₆ octahedron]. O1 has 2 Ge at 1.92 Å (155° apart) and 4 Ca (1 at 2.32, 1 at 2.41 and 2 at 3.02 Å). O2 has 2 Ge at 1.93 Å (155° apart) and 3 Ca (1 at 2.34, 1 at 2.55 and 1 at 2.63 Å). The shortest Ca–Ge distance is 3.09 Å, Ca–Ca 3.70 Å and Ge–Ge 3.76 Å.", "Formation energy: −2.491 eV per atom, from fcc Ca (space group Fm-3m), Ge (space group Fd-3m) and O₂ molecules.", "Magnetism: no moments survive from a start with parallel spins.", "Band gap (optB88-vdW): 2.16 eV, indirect, from the zone-boundary point k = (0.5, 0, 0.5) to Γ. The least direct gap is 2.27 eV, at Γ. Here k is in the reciprocal axes of the conventional cell."]}, "run_times": {"this_calculation": ["VASP, optB88-vdW single point, 2 runs (20 atoms): 1.9 min (96 k-points) and 1.9 min (24 k-points, spin-polarised, light settings) on 32 vCPUs.", "The learned potential PET-OMat, finite-difference Hessian to precondition DFT's relaxation (20 atoms): 13 s on 4 vCPUs (AMD EPYC).", "VASP, optB88-vdW relaxation (20 atoms, 24 k-points, 4 steps): 3.1 min on 32 vCPUs (AMD EPYC).", "VASP, optB88-vdW single point with band energies (20 atoms, 54 k-points, bands at 87 k-points): 3.0 min on 32 vCPUs (AMD EPYC).", "Together these used 5.3 vCPU-hours."]}}